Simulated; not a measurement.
{"material": "amorphous SiO₂/largely crystalline HfO₂ with an oxide layer of 75% Ti and 25% Lu", "family": "dipole layers between amorphous silica and largely crystalline hafnia", "design": {"dopant": "Ti", "codopant": "Lu", "share": 25}, "added_cations_1e14_per_cm2": {"Lu": 1.81, "Ti": 5.44}, "method": "Learned potentials made this structure. NEP89 quenched the two films, and PET-MAD relaxed them, and then, with every mass set to 25 u, melted the middle of the stack at 5000 K, held it at 3200 K for 4.5 ps, cooled it to 1400 K in 9 ps and then to 100 K, and relaxed it. r²SCAN at 500 eV (PAW, Γ point, dipole correction) then relaxed it for up to 12 steps, towards 0.12 eV/Å. Atoms tagged 0 stayed where the potentials put them, and those tagged 2 moved as one body. The undoped stacks' and crystalline oxides' values were calculated beforehand in the DFT code, with the same PAW files. A threshold shift is the vacuum step of a blank, which is the same stack with a layer of HfO₂, less this stack's.", "check_against_measurements": "This method missed its check: for six elements, differences between mean shifts were 0.32 V off, where 0.25 was allowed and predicting no change gives 0.44. That supports a large change's direction, and not its size. The other quantities are unchecked. No measured shift was compared for Lu. Measured with Ti alone, in other stacks: about +0.25 V for 1 nm of its oxide (Maeng et al., Applied Physics Letters 96, 082905, 2010).", "limits": "There is no silicon channel, gate metal or fixed charge, and the layer was put at the interface by hand. The potentials have no explicit long-range electrostatics. PET-MAD's energies favour large dipoles more than r²SCAN's do, so it probably exaggerates differences between layers. The slab's free faces can set its gap. The melt's height is fixed by an assumed volume for each oxide, which the added thickness mostly repeats.", "note": "This is one small glass. Its step scatters from glass to glass by 0.6 to 1.2 V, depending on the layer, so only the mean of many is a prediction. A state's shares are as the DFT code divides it among the atoms, and another division would give other shares.", "zero_of_the_shifts": "The blank only adds HfO₂ to HfO₂, which should shift nothing, yet its vacuum step lies 0.26 ± 0.05 V from that of the stack with no layer, for an unknown cause. So the zero of these shifts is unsure by about that much, and those from the blank were mostly more negative than the measured ones. This layer's mean shift is negative from the blank and positive from the stack with no layer, so the calculation doesn't show which way it moves a threshold.", "threshold_shift_of_all_cells_V": {"mean": -0.099, "standard_error": 0.064, "cells": 126, "mean_from_the_stack_with_no_layer": 0.167}, "r2SCAN": {"vacuum_step_hafnia_less_silica_eV": -2.184, "slab_gap_eV": 3.057, "highest_filled_state_shares": {"O": 0.95, "Si": 0.03, "Hf": 0.0, "Ti": 0.0, "Lu": 0.02}, "lowest_empty_state_shares": {"O": 0.2, "Si": 0.0, "Hf": 0.04, "Ti": 0.76, "Lu": 0.0}, "threshold_shift_V": 0.54, "largest_force_left_eV_per_angstrom": 0.094, "dopants": {"Lu": {"effective_coordination_number": 4.09, "oxygen_bond_angstrom": 2.156, "share_of_its_oxygens_on_Si": 0.67, "share_of_its_oxygens_on_Hf": 0.44}, "Ti": {"effective_coordination_number": 4.71, "oxygen_bond_angstrom": 1.901, "share_of_its_oxygens_on_Si": 0.2, "share_of_its_oxygens_on_Hf": 0.76}}, "Si_O_Si_bridges": 42, "oxygens_on_one_Si": 12, "O_O_bonds": 0}, "structure_from_the_learned_potentials": {"cell_angstrom": [10.5, 10.5, 29.0], "elements": "O O O O O O Si Si Si O O O Si O Si Si Si Si O O O O O Si O O O Si O O Si O O O Si O O O Si O O Si O O O O O Si Si O Si O O O O O Si O O Si O Si O Si Si Si O O Si O O O O Hf Hf O Hf Hf O O Hf O O O Hf O O O O O O O Hf O Hf O O O O O Hf Hf O O O Hf Hf Hf O Hf O Hf O O O Hf O Hf O O O O O Hf O O O O O Hf O O Hf O Hf O O O Hf O O Hf Hf O Ti O Ti O O O O Lu O Lu Ti Ti Ti O Ti O O O O O O O O", "tags": "11001100000011010001100001110101101101101100000100001011100001010101011112222112122221212122212121222122211211112112121221211112221211111111221211111111111111111111111", "positions_angstrom": [[0.678, 4.344, 11.199], [3.073, 5.295, 10.531], [2.245, 6.961, 6.028], [9.739, 0.756, 5.241], [0.95, 9.44, 12.697], [6.46, 10.225, 10.444], [4.377, 3.445, 6.809], [8.325, 4.834, 6.59], [2.793, 5.748, 6.956], [3.972, 4.904, 6.177], [1.731, 2.239, 8.88], [9.006, 8.667, 5.569], [6.005, 9.593, 13.637], [6.425, 9.736, 15.199], [6.05, 4.673, 8.818], [7.694, 0.254, 11.392], [5.438, 9.182, 6.646], [8.047, 7.608, 6.366], [8.058, 1.578, 7.012], [2.903, 2.853, 11.202], [3.71, 7.751, 10.802], [2.16, 9.079, 7.779], [0.265, 2.458, 6.818], [9.608, 6.411, 8.601], [4.755, 3.789, 8.37], [6.955, 3.882, 9.871], [5.631, 5.116, 14.063], [0.369, 10.089, 11.305], [3.973, 8.956, 5.97], [8.597, 4.184, 11.866], [6.451, 1.424, 6.89], [7.891, 1.811, 11.095], [4.529, 9.98, 13.14], [10.213, 9.863, 7.448], [9.81, 5.201, 11.478], [1.345, 0.869, 11.04], [1.187, 9.284, 5.371], [5.474, 6.007, 9.556], [5.827, 3.505, 13.901], [9.506, 5.06, 7.702], [9.412, 6.022, 10.133], [2.273, 4.325, 11.502], [5.422, 9.258, 8.289], [1.712, 4.614, 7.428], [3.032, 2.526, 6.696], [6.487, 8.022, 6.239], [5.645, 2.652, 6.178], [3.907, 6.486, 9.811], [9.346, 2.083, 6.152], [3.34, 6.514, 8.269], [2.411, 8.58, 6.243], [6.914, 4.845, 7.437], [7.207, 10.388, 12.881], [8.411, 7.38, 7.975], [0.646, 9.237, 9.962], [9.242, 10.223, 11.325], [2.514, 1.626, 10.198], [0.404, 7.352, 8.372], [8.251, 6.157, 5.653], [1.647, 2.975, 7.45], [6.047, 0.08, 6.086], [1.904, 5.107, 14.539], [5.942, 1.275, 8.423], [7.371, 3.306, 11.306], [10.173, 9.781, 5.828], [5.333, 0.069, 9.31], [8.738, 3.546, 5.668], [3.844, 0.637, 9.867], [0.667, 8.96, 8.392], [6.118, 3.259, 12.33], [9.138, 3.814, 16.418], [6.117, 7.932, 13.396], [6.159, 7.12, 16.094], [2.087, 4.425, 22.226], [9.084, 4.419, 22.232], [0.335, 0.284, 21.935], [0.34, 7.009, 23.328], [7.41, 8.138, 19.658], [6.57, 6.547, 18.878], [7.338, 5.534, 21.948], [9.104, 0.219, 18.293], [7.338, 0.285, 21.941], [5.589, 5.865, 23.759], [0.319, 3.005, 21.744], [3.836, 1.756, 23.327], [9.287, 6.974, 19.412], [2.085, 0.616, 23.744], [2.975, 4.866, 15.711], [5.584, 3.053, 23.712], [3.14, 9.213, 17.691], [2.095, 8.309, 23.691], [3.854, 8.258, 21.739], [0.331, 1.757, 23.326], [2.044, 4.15, 20.153], [3.845, 7.011, 23.327], [5.611, 3.975, 16.814], [9.09, 8.306, 23.704], [0.518, 4.547, 18.237], [2.091, 5.869, 23.75], [2.078, 3.055, 23.694], [5.59, 9.67, 22.223], [0.466, 8.198, 19.585], [9.086, 0.611, 23.752], [3.839, 0.285, 21.933], [5.595, 8.307, 23.702], [7.355, 2.714, 19.659], [7.72, 8.524, 16.084], [5.59, 4.42, 22.235], [2.493, 4.881, 13.047], [3.881, 2.619, 19.608], [3.953, 6.557, 18.352], [2.339, 7.929, 16.27], [5.581, 0.61, 23.75], [9.104, 9.437, 20.075], [2.152, 9.392, 20.139], [7.334, 1.757, 23.334], [3.843, 1.574, 17.745], [9.086, 9.67, 22.225], [3.565, 4.14, 18.22], [9.093, 5.863, 23.756], [3.844, 3.006, 21.746], [10.222, 1.319, 14.664], [3.842, 5.533, 21.942], [2.002, 0.603, 17.708], [5.65, 1.742, 19.827], [9.2, 8.337, 14.564], [5.46, 4.276, 19.985], [9.077, 3.054, 23.71], [7.332, 3.004, 21.749], [2.088, 9.674, 22.219], [2.09, 6.827, 20.06], [0.336, 5.531, 21.942], [3.726, 8.269, 19.547], [1.986, 1.635, 19.476], [0.31, 2.935, 19.594], [9.14, 4.184, 20.069], [7.419, 4.261, 18.249], [1.266, 6.6, 14.904], [3.785, 3.09, 16.295], [5.552, 9.019, 20.017], [0.334, 8.256, 21.742], [7.342, 7.01, 23.334], [9.136, 5.398, 18.167], [7.344, 8.255, 21.744], [2.205, 5.537, 18.759], [4.553, 2.722, 14.517], [7.397, 3.153, 16.572], [9.965, 6.183, 12.705], [9.184, 10.122, 16.26], [8.77, 6.651, 16.634], [0.419, 9.755, 18.279], [3.09, 8.643, 12.602], [7.609, 9.229, 17.992], [9.704, 6.147, 14.712], [10.245, 9.88, 14.781], [0.151, 2.601, 15.803], [5.32, 6.817, 14.583], [0.576, 4.166, 14.764], [5.457, 5.196, 18.367], [3.604, 7.639, 14.642], [1.256, 7.031, 17.756], [1.953, 2.063, 16.126], [9.098, 1.634, 19.809], [0.055, 1.751, 17.67], [1.33, 9.517, 15.659], [7.113, 2.992, 14.78], [7.598, 1.711, 17.679]]}, "structure_after_r2SCAN": {"cell_angstrom": [10.5, 10.5, 29.0], "elements": "O O O O O O Si Si Si O O O Si O Si Si Si Si O O O O O Si O O O Si O O Si O O O Si O O O Si O O Si O O O O O Si Si O Si O O O O O Si O O Si O Si O Si Si Si O O Si O O O O Hf Hf O Hf Hf O O Hf O O O Hf O O O O O O O Hf O Hf O O O O O Hf Hf O O O Hf Hf Hf O Hf O Hf O O O Hf O Hf O O O O O Hf O O O O O Hf O O Hf O Hf O O O Hf O O Hf Hf O Ti O Ti O O O O Lu O Lu Ti Ti Ti O Ti O O O O O O O O", "tags": "11001100000011010001100001110101101101101100000100001011100001010101011112222112122221212122212121222122211211112112121221211112221211111111221211111111111111111111111", "positions_angstrom": [[0.757, 4.29, 11.105], [3.138, 5.236, 10.434], [2.245, 6.961, 6.028], [9.739, 0.756, 5.241], [0.947, 9.418, 12.672], [6.46, 10.197, 10.425], [4.377, 3.445, 6.809], [8.325, 4.834, 6.59], [2.793, 5.748, 6.956], [3.972, 4.904, 6.177], [1.731, 2.239, 8.88], [9.006, 8.667, 5.569], [6.078, 9.573, 13.534], [6.534, 9.594, 15.09], [6.05, 4.673, 8.818], [7.727, 0.231, 11.311], [5.438, 9.182, 6.646], [8.047, 7.608, 6.366], [8.058, 1.578, 7.012], [2.966, 2.79, 11.173], [3.74, 7.721, 10.776], [2.16, 9.079, 7.779], [0.265, 2.458, 6.818], [9.608, 6.411, 8.601], [4.755, 3.789, 8.37], [7.04, 3.881, 9.784], [5.778, 4.999, 13.739], [0.372, 10.08, 11.274], [3.973, 8.956, 5.97], [8.694, 4.067, 11.788], [6.451, 1.424, 6.89], [8.052, 1.731, 10.845], [4.567, 9.95, 13.133], [10.213, 9.863, 7.448], [9.881, 5.118, 11.406], [1.346, 0.858, 11.031], [1.187, 9.284, 5.371], [5.516, 6.014, 9.558], [5.976, 3.382, 13.671], [9.506, 5.06, 7.702], [9.433, 6.004, 10.128], [2.35, 4.273, 11.405], [5.422, 9.258, 8.289], [1.712, 4.614, 7.428], [3.032, 2.526, 6.696], [6.487, 8.022, 6.239], [5.645, 2.652, 6.178], [3.945, 6.468, 9.777], [9.346, 2.083, 6.152], [3.34, 6.514, 8.269], [2.411, 8.58, 6.243], [6.914, 4.845, 7.437], [7.214, 10.497, 12.821], [8.411, 7.38, 7.975], [0.69, 9.222, 9.961], [9.251, 10.118, 11.323], [2.526, 1.593, 10.167], [0.404, 7.352, 8.372], [8.251, 6.157, 5.653], [1.647, 2.975, 7.45], [6.047, 0.08, 6.086], [2.073, 4.971, 14.41], [5.942, 1.275, 8.423], [7.499, 3.202, 11.143], [10.173, 9.781, 5.828], [5.334, 0.059, 9.295], [8.738, 3.546, 5.668], [3.833, 0.591, 9.842], [0.667, 8.96, 8.392], [6.23, 3.032, 12.125], [9.338, 3.748, 16.153], [6.225, 7.94, 13.139], [6.405, 6.912, 15.756], [2.319, 4.209, 21.976], [9.316, 4.203, 21.982], [0.567, 0.068, 21.685], [0.572, 6.793, 23.078], [7.631, 7.956, 19.415], [6.722, 6.396, 18.656], [7.57, 5.318, 21.698], [9.31, 0.038, 18.042], [7.57, 0.069, 21.692], [5.822, 5.649, 23.509], [0.552, 2.79, 21.494], [4.068, 1.54, 23.078], [9.488, 6.784, 19.237], [2.317, 0.4, 23.495], [3.139, 4.706, 15.582], [5.816, 2.837, 23.462], [3.355, 9.037, 17.464], [2.327, 8.093, 23.441], [4.086, 8.042, 21.489], [0.563, 1.541, 23.077], [2.272, 3.943, 19.909], [4.077, 6.795, 23.077], [5.814, 3.809, 16.577], [9.323, 8.09, 23.455], [0.742, 4.363, 18.01], [2.323, 5.653, 23.501], [2.311, 2.84, 23.444], [5.822, 9.455, 21.973], [0.677, 8.019, 19.339], [9.319, 0.395, 23.502], [4.072, 0.069, 21.683], [5.827, 8.091, 23.452], [7.574, 2.538, 19.398], [7.907, 8.385, 15.867], [5.822, 4.204, 21.985], [2.654, 4.848, 12.917], [4.109, 2.408, 19.368], [4.131, 6.379, 18.068], [2.526, 7.734, 16.096], [5.814, 0.394, 23.5], [9.336, 9.248, 19.831], [2.384, 9.184, 19.89], [7.566, 1.541, 23.084], [4.065, 1.383, 17.509], [9.318, 9.454, 21.975], [3.804, 3.945, 18.007], [9.325, 5.647, 23.506], [4.076, 2.79, 21.496], [10.407, 1.142, 14.477], [4.074, 5.317, 21.693], [2.228, 0.408, 17.455], [5.886, 1.548, 19.569], [9.378, 8.141, 14.398], [5.696, 4.076, 19.743], [9.31, 2.838, 23.46], [7.564, 2.788, 21.499], [2.32, 9.459, 21.969], [2.33, 6.621, 19.847], [0.569, 5.316, 21.692], [3.962, 8.079, 19.296], [2.198, 1.442, 19.222], [0.531, 2.725, 19.343], [9.357, 3.989, 19.818], [7.621, 4.127, 18.013], [1.39, 6.423, 14.81], [3.964, 2.913, 16.085], [5.771, 8.844, 19.794], [0.566, 8.04, 21.492], [7.575, 6.795, 23.084], [9.358, 5.228, 17.984], [7.576, 8.039, 21.494], [2.422, 5.347, 18.548], [4.72, 2.599, 14.311], [7.611, 3.037, 16.323], [10.057, 6.064, 12.656], [9.362, 9.965, 16.034], [8.954, 6.547, 16.52], [0.637, 9.598, 18.046], [3.137, 8.612, 12.553], [7.8, 9.077, 17.78], [9.824, 5.848, 14.646], [10.444, 9.664, 14.542], [0.363, 2.407, 15.588], [5.505, 6.712, 14.265], [0.784, 3.974, 14.554], [5.663, 5.006, 18.122], [3.76, 7.475, 14.456], [1.424, 6.884, 17.592], [2.166, 1.864, 15.886], [9.314, 1.448, 19.569], [0.254, 1.598, 17.424], [1.53, 9.312, 15.438], [7.294, 2.928, 14.537], [7.84, 1.59, 17.425]]}, "run_times": ["melt and quench of 2 cells with the learned potential PET-MAD, 64 runs (167 atoms): 2,076 to 5,847 s each on 4 vCPUs (AMD EPYC, Intel Xeon).", "r²SCAN relaxation, 128 runs (167 atoms): 122 to 1,165 s each on 16 vCPUs (AMD EPYC, Intel Xeon).", "HSE06 single point, 4 runs (167 atoms): 754 to 1,381 s each on 16 vCPUs (Intel Xeon)."]}